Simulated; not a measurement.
{"formula": "CoNiGa3", "space_group": "Imma", "property": "electric field gradients and quadrupole couplings", "method": {"name": "r²SCAN", "program": "our DFT code", "known_error": "In our tests on 74 crystals, none a known magnet or with a U, 83 quadrupole couplings lay typically 10% from the measured ones, but small ones can be far off, and in four salts with nearly degenerate d orbitals Fe's Mössbauer splittings were mostly 1.6 to 3 times too large."}, "notes": ["The gradients are for atoms at rest. Vzz is the tensor's principal value of largest size. A coupling is the size of eQVzz/h, for the isotope's tabulated quadrupole moment Q (Stone, IAEA, INDC(NDS)-0833, 2021). A site's number counts its element's sites in the structure's order.", "The gradient at Ni is less sure than the known error says. In our repeats of gradients over 0.3 × 10²¹ V/m² that passed our other checks, our DFT code's and VASP's sizes differed by over a quarter at 17 of 48 sites of Ni and 12 of 44 of Ir, against 4% of all others.", "The gradients are those of the magnetic state, whose order, uneven filling of the orbitals or slight distortion can give a site a gradient or an asymmetry that the structure's symmetry forbids. Where it makes a site's atoms differ, the largest is given. An NQR line leaves out the hyperfine field of that order, which would split it.", "The remaining notes are on the crystal's structure and ground state.", "r²SCAN puts the magnetic metals Cr, Fe and Co too low in energy beside many of their compounds, so one that has been made can seem unstable, most of all where that element is among its competing phases.", "r²SCAN can give a metal moments that are too large, or that the real one lacks, and can choose the wrong order."], "caution": "Some of these results are doubtful; see the notes after them.", "values": {"sites": {"Co1": {"Vzz_1e21_V_per_m2": -1.88, "asymmetry": 0.41, "isotope": "59Co", "quadrupole_coupling_size_MHz": 19.1, "highest_NQR_line_MHz": 4.03}, "Co2": {"Vzz_1e21_V_per_m2": 0.56, "asymmetry": 0.5, "isotope": "59Co", "quadrupole_coupling_size_MHz": 5.72, "highest_NQR_line_MHz": 1.19}, "Ni": {"Vzz_1e21_V_per_m2": 1.92, "asymmetry": 0.69, "isotope": "61Ni", "quadrupole_coupling_size_MHz": 7.52, "highest_NQR_line_MHz": 4.05}, "Ga1": {"Vzz_1e21_V_per_m2": -4.94, "asymmetry": 0.97, "isotope": "69Ga", "quadrupole_coupling_size_MHz": 20.4, "highest_NQR_line_MHz": 11.7}, "Ga2": {"Vzz_1e21_V_per_m2": 6.67, "asymmetry": 0.5, "Vzz_axis": "towards a neighbouring Co", "isotope": "69Ga", "quadrupole_coupling_size_MHz": 27.6, "highest_NQR_line_MHz": 14.3}, "Ga3": {"Vzz_1e21_V_per_m2": -11.2, "asymmetry": 0.88, "Vzz_axis": "along its bonds to Co and Ni", "isotope": "69Ga", "quadrupole_coupling_size_MHz": 46.2, "highest_NQR_line_MHz": 25.9}}}, "structure": {"cell": {"a": 3.991, "b": 11.335, "c": 11.974}, "sites": [["Co", "4e", 0, 0.25, 0.0026], ["Co", "4e", 0, 0.25, 0.3341], ["Ni", "8h", 0, 0.0027, 0.6777], ["Ga", "8h", 0, 0.1202, 0.5046], ["Ga", "8h", 0, 0.1225, 0.1594], ["Ga", "8h", 0, 0.1284, 0.8431]], "relaxed_in": "r²SCAN", "starting_structure": "a calculated one from the Alexandria database"}, "ground_state": {"method": "r²SCAN", "program": "our DFT code", "energy_above_hull_meV_per_atom": 34, "magnetic_order": "antiferromagnetic"}, "notes_on_the_results": {"notes": ["By Löwdin's projections, Ga1's p orbital along the axis of Vzz holds 0.84 electrons, and the two across it 0.70 each on average; Ga2's p orbital along the axis of Vzz holds 0.70 electrons, and the two across it 0.83 each on average; Ga3's p orbital along the axis of Vzz holds 0.87 electrons, and the two across it 0.66 each on average. These counts move charge from anions to cations, so they compare only between sites with like neighbours, and to about 0.03 electron. In our tests such counts followed large changes of a gradient, but not always those of about 10%.", "At Co1, Co2 and Ni, a coarser mesh of k-points may change the gradient by up to a quarter, or by 0.04 × 10²¹ V/m² where it is small.", "Where the asymmetry is near 1, Vzz's sign and axis say little."]}, "run_times": {"this_property": ["Our DFT code, r²SCAN single point with electric field gradients, 2 runs (20 atoms, spin-polarised): 5.3 min (768 k-points) and 5.6 min (324 k-points) on 16 vCPUs.", "Our DFT code, r²SCAN single point (20 atoms, 324 k-points, spin-polarised): 5.7 min on 16 vCPUs (Intel Xeon).", "Together these used 4.4 vCPU-hours."]}}